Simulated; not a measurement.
{"series": "Exchange of X in WX5 with NH3, in the gas", "what_changes": "the ligand X", "about": "These values are gathered from the members' own records, and the series may have further members that aren't given here. A pair of members is compared in the methods that have both. The methods disagree on it if two put it in opposite orders, each by more than any stated margin, and it's otherwise too close to tell if one is within that margin. Signs are counted likewise. A percentage is null where the mean size is within the margin. Agreement between methods doesn't show that they're right.", "quantities": [{"quantity": "the reaction's enthalpy at 298 K, in kJ/mol", "methods_and_checks": ["Single points, in Gaussian bases, on PBE0-D3(BJ) structures, with shared vibrational and spin–orbit terms. CCSD(T) is in a triple-zeta basis, with MP2's correction to quadruple zeta. A member may never have been made. The check that follows covers only the members that are marked as within it. On 30 measured exchange enthalpies (nearly all the mean, per ligand, of replacing all of a centre's halides, methyls or hydrides with HF or water), ωB97M-V is off by a mean of 5 kJ/mol (11%), and passes the marks that were set beforehand."], "members": [{"member": "WF5 (X = F)", "ωB97M-V": -20.2, "PBE0-D3(BJ)": -25.8, "r²SCAN-D4": -16.2, "ωB97M(2)": -23.5, "CCSD(T)": -28.3}, {"member": "WCl5 (X = Cl)", "note": "WCl5 has a degenerate ground state, whose spin–orbit lowering (about 13 kJ/mol to first order) is treated only roughly, and may be missed in part or wholly. Every method shares that error.", "ωB97M-V": -22.1, "PBE0-D3(BJ)": -16.9, "r²SCAN-D4": -15.4, "ωB97M(2)": -21.3, "CCSD(T)": -24.0}, {"member": "WBr5 (X = Br)", "note": "WBr5 has a degenerate ground state, whose spin–orbit lowering (about 14 kJ/mol to first order) is treated only roughly, and may be missed in part or wholly. Every method shares that error.", "ωB97M-V": -14.5, "PBE0-D3(BJ)": -5.5, "r²SCAN-D4": -7.3, "ωB97M(2)": -4.6, "CCSD(T)": -10.7}], "agreement": {"margin": 4.0, "all methods": {"on_each_member's_sign": {"agree": 3, "disagree": 0}, "on_each_pair's_order": {"agree": 2, "disagree": 0, "too_close_to_tell": 1}}, "PBE0-D3(BJ) against ωB97M-V": {"on_each_member's_sign": {"agree": 3, "disagree": 0}, "on_each_pair's_order": {"agree": 2, "disagree": 0, "too_close_to_tell": 1}, "mean_difference": 2.87, "mean_absolute_difference_as_percent_of_the_mean_size": 34.9, "mean_absolute_difference_in_changes_between_members_as_percent_of_their_mean_size": 192.1}, "r²SCAN-D4 against ωB97M-V": {"on_each_member's_sign": {"agree": 3, "disagree": 0}, "on_each_pair's_order": {"agree": 2, "disagree": 0, "too_close_to_tell": 1}, "mean_difference": 5.97, "mean_absolute_difference_as_percent_of_the_mean_size": 31.5, "mean_absolute_difference_in_changes_between_members_as_percent_of_their_mean_size": 42.1}, "ωB97M(2) against ωB97M-V": {"on_each_member's_sign": {"agree": 3, "disagree": 0}, "on_each_pair's_order": {"agree": 2, "disagree": 0, "too_close_to_tell": 1}, "mean_difference": 2.47, "mean_absolute_difference_as_percent_of_the_mean_size": 24.6, "mean_absolute_difference_in_changes_between_members_as_percent_of_their_mean_size": 173.7}, "CCSD(T) against ωB97M-V": {"on_each_member's_sign": {"agree": 3, "disagree": 0}, "on_each_pair's_order": {"agree": 2, "disagree": 0, "too_close_to_tell": 1}, "mean_difference": -2.07, "mean_absolute_difference_as_percent_of_the_mean_size": 24.3, "mean_absolute_difference_in_changes_between_members_as_percent_of_their_mean_size": 156.6}}}, {"quantity": "the saddle point's enthalpy over the separate reactants at 298 K, in kJ/mol", "methods_and_checks": ["Single points, in Gaussian bases, on PBE0-D3(BJ) structures, with shared vibrational and spin–orbit terms. CCSD(T) is in a triple-zeta basis, with MP2's correction to quadruple zeta. A member may never have been made. The check that follows covers only the members that are marked as within it. A check on 9 measured activation energies (of β-hydride elimination from alkyls of B, Al and Ga, and of the decay of SiH4, Si2H6 and GeH4) missed its marks, as only 5 gave a saddle in PBE0. With ωB97M-V added for such saddles, 9 of the same cases give one, and ωB97M-V is off by a mean of 10 kJ/mol (6.3%), and most on Si2H6, whose saddle lies under its products. Its changes between like molecules are 83% off, and too few are clear for a verdict. Any complex of the two reactants isn't calculated here. Where a Lewis acid meets a base such as NH3 or H2O, the barrier from their complex can be higher by 100 kJ/mol or more."], "members": [{"member": "WF5 (X = F)", "note": "PBE0-D3(BJ) gave no saddle here that could be followed down to both sides, so for this barrier the structures and vibrations of the saddle and the reactants are ωB97M-V's. The saddle lies below the separate reactants, which first bind to each other.", "ωB97M-V": -12.8, "PBE0-D3(BJ)": -15.5, "r²SCAN-D4": -15.8, "ωB97M(2)": -13.4, "CCSD(T)": -12.8}, {"member": "WCl5 (X = Cl)", "note": "WCl5 has a degenerate ground state, whose spin–orbit lowering (about 13 kJ/mol to first order) is treated only roughly, and may be missed in part or wholly. Every method shares that error.", "ωB97M-V": 15.2, "PBE0-D3(BJ)": 11.2, "r²SCAN-D4": 10.0, "ωB97M(2)": 14.1, "CCSD(T)": 15.2}, {"member": "WBr5 (X = Br)", "note": "WBr5 has a degenerate ground state, whose spin–orbit lowering (about 14 kJ/mol to first order) is treated only roughly, and may be missed in part or wholly. Every method shares that error.", "ωB97M-V": 27.6, "PBE0-D3(BJ)": 19.1, "r²SCAN-D4": 15.6, "ωB97M(2)": 31.5, "CCSD(T)": 27.6}], "agreement": {"margin": 4.0, "all methods": {"on_each_member's_sign": {"agree": 3, "disagree": 0}, "on_each_pair's_order": {"agree": 3, "disagree": 0}}, "PBE0-D3(BJ) against ωB97M-V": {"on_each_member's_sign": {"agree": 3, "disagree": 0}, "on_each_pair's_order": {"agree": 3, "disagree": 0}, "mean_difference": -5.07, "mean_absolute_difference_as_percent_of_the_mean_size": 27.3, "mean_absolute_difference_in_changes_between_members_as_percent_of_their_mean_size": 14.4}, "r²SCAN-D4 against ωB97M-V": {"on_each_member's_sign": {"agree": 3, "disagree": 0}, "on_each_pair's_order": {"agree": 3, "disagree": 0}, "mean_difference": -6.73, "mean_absolute_difference_as_percent_of_the_mean_size": 36.3, "mean_absolute_difference_in_changes_between_members_as_percent_of_their_mean_size": 22.3}, "ωB97M(2) against ωB97M-V": {"on_each_member's_sign": {"agree": 3, "disagree": 0}, "on_each_pair's_order": {"agree": 3, "disagree": 0}, "mean_difference": 0.733, "mean_absolute_difference_as_percent_of_the_mean_size": 10.1, "mean_absolute_difference_in_changes_between_members_as_percent_of_their_mean_size": 12.4}, "CCSD(T) against ωB97M-V": {"on_each_member's_sign": {"agree": 3, "disagree": 0}, "on_each_pair's_order": {"agree": 3, "disagree": 0}, "mean_difference": 0.0, "mean_absolute_difference_as_percent_of_the_mean_size": 0.0, "mean_absolute_difference_in_changes_between_members_as_percent_of_their_mean_size": 0.0}}}]}